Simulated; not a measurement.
{"formula": "AgCuHgSiS4", "space_group": "I-4", "property": "point defect", "of": {"defect": "Si vacancy"}, "method": {"name": "HSE06 supercell at one k-point, with the atoms held where r²SCAN left them after a search in PBEsol, and corrected for its size", "program": "VASP 6.6.1, with our DFT code for the band gap and the permittivities, and pydefect 0.10.1 for the correction", "known_error": "This sort of defect wasn't checked systematically, but donors' levels deeper than 0.1 eV were 0.3 eV from measured ones on average, and anion vacancies' 0.5 eV."}, "notes": ["Charges from +4 to −4 were calculated, in a supercell of 48 atoms whose images lie 10.3 Å apart. There, at one mean-value k-point, away from Γ, VASP relaxed 56 defect structures with PBEsol, and then, with r²SCAN, the best at each charge that the defect held. A relaxation stops, often at its first step in the second functional, once it is predicted to gain under 4 meV more in the first or 8 meV in the second, and that gain is counted. One that runs out of steps may have up to 50 meV left. The size correction (after Kumagai and Oba) uses a static permittivity of 10.4 to 15.5 by axis.", "The remaining notes are on the crystal's structure and ground state.", "r²SCAN puts Cu's and Ag's filled d levels too high, so such a compound's gap is typically 0.6 to 1.1 eV too narrow, and can close."], "caution": "Some of these results are doubtful; see the notes after them.", "values": {"host_band_gap_eV": 1.46, "stable_charges": null, "transition_levels": [{"charges": "+2/-2", "above_valence_band_eV": null, "below_conduction_band_eV": null}, {"charges": "-2/-4", "above_valence_band_eV": 1.23, "below_conduction_band_eV": 0.23}]}, "structure": {"cell": {"a": 5.574, "c": 10.657}, "sites": [["Ag", "2a", 0, 0, 0], ["Cu", "2b", 0, 0, 0.5], ["Hg", "2c", 0, 0.5, 0.25], ["Si", "2d", 0, 0.5, 0.75], ["S", "8g", 0.197, 0.2662, 0.6277]], "relaxed_in": "r²SCAN", "starting_structure": "a calculated one from the Open Quantum Materials Database"}, "ground_state": {"method": "r²SCAN", "program": "our DFT code", "energy_above_hull_meV_per_atom": 7, "magnetic_order": "none"}, "notes_on_the_results": {"notes": ["VASP then ran HSE06 on eight of the defect's structures and on the perfect cell, with the atoms held. Those are the states that were stable in r²SCAN or might become so, and the hybrid hasn't tested any other charge. The valence-band top is the perfect cell's highest level, moved by r²SCAN's step from its k-point to the true top, and the gap of 1.5 eV is HSE06's by our DFT code. These values leave out spin–orbit coupling, which narrows the ground state's gap by 0.03 eV.", "The study in r²SCAN has these doubts. The energy at a charge of −3 turns on whether one of its orbitals shifts with a band edge from r²SCAN to HSE06, so neither that nor its levels are settled. At a charge of −1 the search missed a lower structure, that of the next charge, so its energy and levels aren't settled. That charge may be the lowest in mid-gap, so the energy there isn't settled. The closed shell at a charge of −4 didn't come out stable, but may be, since in r²SCAN the size correction and the valence-band top's move to HSE06's come to over two thirds of its level's height. Whether a charge more negative than −2 is stable isn't known, since that turns on an energy that this method can't give. The hybrid ran only on its structures, so a level beside a charge of −1 isn't settled here either.", "As the Fermi level rises through the gap, the defect's charge seems to go from +2 to −2, then −4. (+2/−2) isn't settled, and came out 0.79 eV above the valence-band top and 0.67 eV below the conduction-band bottom. It takes more than one electron at once (negative U), and there the charge +1 lies 0.48 eV higher, 0 lies 0.11 eV higher and −1 lies 0.16 eV higher. (−2/−4) lies 1.23 eV above the valence-band top and 0.23 eV below the conduction-band bottom. It takes more than one electron at once, but there the charge −3 lies 0.01 eV higher, so near that a negative U isn't shown.", "Counting from the valence-band top, the study from r²SCAN's energies, in the same gap, has (+3/+2) at 0.06 eV; (+2/0) at 0.51 eV; (0/−2) at 0.92 eV; (−2/−3) at 1.03 eV. Not all of that study's levels are settled.", "At a charge of −4, one Hg atom nearby moves 3.6 Å, into the empty site, and then has 4 S at 2.44 to 2.69 Å. At a charge of −2, one Hg atom nearby moves 3.7 Å, into the empty site, and then has 3 S at 2.39 to 2.58 Å, and two S have formed a bond of 2.21 Å. At a charge of +2, one S atom nearby moves 2.1 Å, into the empty site, and then has 3 S at 2.12 Å.", "At a charge of −2, HSE06 leaves a force of 0.7 eV/Å, net of any in the perfect cell, on an atom, so that state might gain up to some tenths of an eV by relaxing.", "At a charge of −2 or above, the vacancy's holes can bond the anions around it in many ways. So further starting structures brought those anions together, or moved one towards the empty site. The most promising new structures, if any, were also relaxed in r²SCAN, and count where it finds them clearly lower. A still lower one isn't ruled out. That near the conduction-band bottom, and at so high a charge, (−2/−4) may not lie in the gap at all, given the error of the correction for the cell's size.", "At a charge of −4 and −2 it has in effect become Hg on Si's site beside a vacancy of Hg. At a charge of +2 it has in effect become S on Si's site beside a vacancy of S. No barrier to that change was calculated, so a plain vacancy may persist, with other levels. Only the nearest neighbours are listed, so longer bonds may be left out."]}, "run_times": {"this_property": ["Our DFT code, r²SCAN single point (8 atoms, 4×4×4 k-mesh): 6 s on 4 vCPUs (AMD EPYC).", "Our DFT code, HSE06 single point with band energies (8 atoms, 5×5×5 k-mesh, bands at 2 k-points): 60 s on 16 vCPUs (AMD EPYC).", "Our DFT code, r²SCAN single point with band energies (8 atoms, 128 k-points, bands at 4 k-points): 11 s on 4 vCPUs (AMD EPYC).", "Our DFT code, r²SCAN DFPT Γ-point phonons, permittivity and Born charges with their ground state (8 atoms, 245 k-points, 980-point k-mesh for the density and further k-points of its own for the field's response): 62 s on 16 vCPUs (AMD EPYC).", "pydefect, finite-size charge corrections, 69 runs: 2 to 3 s each on 4 vCPUs, summing to 2.4 min.", "Its runs, timed or not, include those on the perfect crystal, and the semilocal search for the defect's structures."]}}